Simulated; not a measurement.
{"formula": "NaBa4CuO4(CO3)2", "space_group": "I-42m", "property": "lattice thermal conductivity", "of": {"temperature_K": 300}, "method": {"name": "the phonons' Boltzmann equation with three-phonon, four-phonon and isotope scattering, and wave-like tunnelling between branches, on forces from r²SCAN", "program": "The DFT code, phono3py 4.13 and FourPhonon 1.3, with our own scripts for the force constants", "known_error": "In our tests near 300 K, some in PBEsol, crystals that were too anharmonic for this method or had imaginary modes came out at 0.3 to 4 times the measured value."}, "notes": ["The crystal is taken as perfectly ordered, and any mixing of its elements on one kind of site, as in a solid solution, would usually lower the conductivity, and greatly if their masses differ widely.", "An element's sites are numbered in the order in which the structure lists them.", "Wavevectors q are in the reciprocal axes of the conventional cell.", "The remaining notes are on the crystal's structure and ground state.", "In our tests on oxides and fluorides of Cu or Ag that is beyond divalent, the gap in r²SCAN was typically 45 to 65% narrower than HSE06's, which may itself be too wide."], "caution": "Some of these results are doubtful; see the notes after them.", "values": {"conductivity_W_per_m_K": null}, "structure": {"cell": {"a": 5.826, "c": 15.427}, "sites": [["Na", "2a", 0, 0, 0], ["Ba", "8h", 0, 0.5, 0.1173], ["Cu", "2b", 0, 0, 0.5], ["C", "4e", 0, 0, 0.2322], ["O", "4e", 0, 0, 0.148], ["O", "8i", 0.1367, 0.1367, 0.2722], ["O", "8i", 0.2229, 0.2229, 0.5024]], "relaxed_in": "r²SCAN", "starting_structure": "a calculated one from the Materials Project"}, "ground_state": {"method": "r²SCAN", "program": "dft", "energy_above_hull_meV_per_atom": 0, "magnetic_order": "none"}, "notes_on_the_results": {"notes": ["The conductivity isn't settled, since the calculation gives its phonons a mean width of 23.8% of their frequencies, counting none as over 100%, which is too wide for the method, whose limit is 8%. That width may be the method's error, since the crystal has stiff bonds, with phonons up to 1479 cm⁻¹, and where such bonds swing, as in a molecular ion, this method can overstate four-phonon scattering. Without four-phonon scattering, whose calculated rates are unsure once they are so high, the mean width would be 3.7%. The fitted force constants give no imaginary phonon.", "The solution itself came to 0.80 W/(m K), as a mean over directions. That and the figures below may be far off, and count as no values. In our tests, crystals that were too anharmonic mostly came out at 0.4 to 0.9 times their measured conductivities, but CuI at 4 times. The force constants were fitted to the forces in 78 randomly displaced supercells, with Born charges found by perturbation theory with r²SCAN.", "By direction, the solution came to 0.88 W/(m K) in the plane of a and b, and 0.65 along c.", "The heat capacity is 2.12 MJ/(m³ K). In displacements as large as classical thermal motion's, the cubic forces are 14% of the harmonic ones. The strongest bonds set that figure, which says little of a loosely held atom. Over all the modes, most of which carry little heat, the phonons' widths are on average 23.8% of their frequencies, and would be 3.7% without four-phonon scattering. Four-phonon collisions make 33% of the scattering of those that carry the heat.", "Half of the heat is carried by phonons below 222 cm⁻¹, and nine tenths below 434, in a spectrum that reaches 1479 and whose widest gap runs from 1082 to 1397. Half is carried by free paths of over 0.88 nm, in modes that hold 7.2% of the heat capacity. Half is carried by phonons that are faster than 1.4 km/s, and half by those that live longer than 0.63 ps. These medians follow whichever modes still carry the heat, so more scattering can raise them.", "By frequency, in steps of 100 cm⁻¹ from zero, the shares of the heat are 23, 23, 20, 17, 11 and 2%, with 4% above 600. By branch, counted from the lowest at each wavevector, the first 6 carry 5, 5, 1, 0, 1 and 1%, and the other 48 together 87%.", "These are the 8 modes with the largest shares of the heat on this mesh of 486 wavevectors, each with its number of equivalent wavevectors, its frequency, speed and lifetime, and their joint share: branch 35 at q = (2/9, 1/9, 2/3), ×16, 385 cm⁻¹, 3.5 km/s, 0.56 ps, 1.2%; branch 11 at q = (1/3, 2/9, 1/3), ×16, 109 cm⁻¹, 2.5 km/s, 0.76 ps, 1.1%; branch 1 at q = (1/9, 0, 1/3), ×8, 25 cm⁻¹, 2.8 km/s, 0.70 ps, 1.0%; branch 2 at q = (1/9, 0, 1/3), ×8, 29 cm⁻¹, 3.0 km/s, 0.60 ps, 1.0%; branch 35 at q = (2/9, 1/9, 1/3), ×16, 371 cm⁻¹, 3.0 km/s, 0.53 ps, 0.9%; branch 35 at q = (1/3, 1/9, 2/3), ×16, 368 cm⁻¹, 3.0 km/s, 0.54 ps, 0.9%; branch 2 at q = (1/9, 0, 0), ×4, 20 cm⁻¹, 3.1 km/s, 0.96 ps, 0.9%; branch 35 at q = (1/3, 2/9, 2/3), ×16, 359 cm⁻¹, 2.9 km/s, 0.52 ps, 0.8%. The modes nearest Γ also stand for the longer waves that the mesh misses, so their shares, and those of the lowest frequencies, depend on the mesh. The four-phonon rates are sampled at random, so the lifetime and share of a mode that is scattered mostly that way can be far off.", "It would be 136% higher without four-phonon scattering, the same with one isotope of each element, and the same by relaxation times, which treat every collision as resisting the flow. The rise without four-phonon scattering is more than those collisions' share suggests, partly since it rests on modes with little other scattering, which are sampled coarsely. Tunnelling between modes gives 70% of it, or 0.56 W/(m K), which is left out of the shares of the heat above. In grains of 100 nm, whose walls scatter every phonon, it is 0.80 W/(m K), or 100% as much. That includes 0.57 W/(m K) of tunnelling, which was calculated again with the walls' scattering added to the modes' widths. Of the heat in those grains, tunnelling aside, half is carried below 222 cm⁻¹ and nine tenths below 434, and the lowest three branches carry 11%. With tunnelling, the conductivity within such a grain is 0.88 W/(m K) along a, 0.88 along b and 0.65 along c. Tunnelling isn't calculated again for the mean values without four-phonon scattering and with one isotope of each element, but is held at 0.56 W/(m K).", "By the fitted force constants, the lowest optical mode at Γ is 46 cm⁻¹, with 80% of its kinetic energy on O (73% on O2) and 16% on Ba; and the lowest mode of the waves that double the cell, at the zone-boundary point q = (0, 0, 1), is 27 cm⁻¹, moving the atoms mostly perpendicular to c, with 57% of its kinetic energy on Ba and 32% on O (25% on O2). Under 40 cm⁻¹ the fit can be off by tens of cm⁻¹, and can hide a weak instability. A mode can be low because its atoms are heavy, so these shares needn't show which atom is held most loosely.", "At 300 K its phonons are strongly damped. Heat then also shifts their frequencies, which is left out, and can change the value by a third or more. The widths and the four-phonon share may be too high, and the conductivity too low, since the crystal has stiff bonds, with phonons up to 1479 cm⁻¹, and where such bonds swing, as in a molecular ion, this method can overstate four-phonon scattering.", "A separate calculation of its harmonic spectrum, by frozen waves, found no imaginary mode at its own wavevectors."]}, "run_times": {"this_property": ["Drawing of randomly displaced supercells: 2 s on 4 vCPUs (AMD EPYC).", "r²SCAN single point, 76 runs: from 7 s (54 atoms, 2×2×2 k-mesh) to 28 s (90 atoms, 12 k-points) on 16 vCPUs (AMD EPYC), summing to 19 min.", "r²SCAN single point, 6 runs (54 atoms, 6 k-points): 18 to 21 s each on 4 vCPUs (AMD EPYC), summing to 2.0 min.", "r²SCAN DFPT permittivity and Born charges with their ground state (18 atoms, 75 k-points, further k-points of its own for the field's response): 16 s on 16 vCPUs (AMD EPYC).", "phono3py and FourPhonon, phonon Boltzmann transport with three-phonon scattering and randomly sampled four-phonon processes, after a fit of force constants to given forces (18 atoms, 486 three-phonon q-points): 3.5 min on 16 vCPUs (AMD EPYC).", "Together these used 6.2 vCPU-hours."]}}